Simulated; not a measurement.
{"formula": "Ca3LaIn4", "space_group": "R-3m", "property": "Bader charges", "method": {"name": "r²SCAN, with Bader's analysis of the density", "program": "our DFT code", "known_error": "In our tests on over 100 crystals, our DFT code's and VASP's mean charges of an element differed by 0.01 e in the median, and by about 0.3 e at most, in perchlorates, where our DFT code's match a calculation with all the electrons."}, "notes": ["A Bader charge is not an oxidation state: in a salt it's usually smaller, and in an alloy it also counts how the atoms share the space.", "Our own script averages the atoms' charges, and gives any maximum of the density on a bond between two like atoms of a non-metal or metalloid to those atoms.", "Electrons between the atoms, as in an electride, count as an atom's unless the density has a maximum there."], "values": {"mean_charges_e": {"Ca": 1.31, "La": 1.21, "In": -1.29}, "mean_basin_volumes_Å3": {"Ca": 15.7, "La": 26.3, "In": 39.9}}, "structure": {"cell": {"a": 5.467, "c": 26.972}, "sites": [["Ca", "3a", 0, 0, 0], ["Ca", "6c", 0, 0, 0.2516], ["La", "3b", 0, 0, 0.5], ["In", "6c", 0, 0, 0.1235], ["In", "6c", 0, 0, 0.3742]], "relaxed_in": "r²SCAN", "starting_structure": "a calculated one from the Alexandria database"}, "ground_state": {"method": "r²SCAN", "program": "our DFT code", "energy_above_hull_meV_per_atom": 7, "magnetic_order": "none"}, "run_times": {"this_property": ["Our DFT code, r²SCAN single point with Bader charges (8 atoms, 500 k-points): 24 s on 4 vCPUs (AMD EPYC)."]}}